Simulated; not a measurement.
{"formula": "Ni5RhSe12", "space_group": "C2/m", "property": "relaxed structure and formation energy", "method": {"name": "r²SCAN+rVV10", "program": "dft", "known_error": "On layered crystals in our tests, it missed measured formation enthalpies by 0.08 eV per atom and volumes by 1.9% on average. Its competing phases and elements may have used any of our builds. Put on one zero, their energies agreed within 0.13 meV per atom in nine of ten, but about one magnetic run in fifty ended in another state."}, "notes": ["A learned potential took the relaxation's first steps, and DFT finished it. No distortion of lower symmetry was looked for, except any that an order of spins or orbitals brings, so the crystal may be unstable against one.", "The hull is built from a list of measured and predicted phases of these elements, in the same method. Most of those were relaxed by a learned potential and then loosely by DFT, which in a few left the potential's cell as it was.", "In our tests the cohesive energies of 22 transition metals missed by 0.4 eV per atom on average, and a compound carries its elements' errors in proportion.", "The states at the Fermi level are averaged over about 0.1 eV.", "A label such as Ni1 counts that element's sites, in the structure's order.", "The formation energy is relative to ferromagnetic fcc Ni, fcc Rh and trigonal Se.", "Our list of phases has no other structure of this formula, so none was compared."], "structure": {"cell": {"a": 6.157, "b": 10.666, "c": 10.556, "beta": 78.8}, "sites": [["Ni", "2a", 0, 0, 0], ["Ni", "4g", 0, 0.3335, 0], ["Ni", "4h", 0, 0.1667, 0.5], ["Rh", "2d", 0, 0.5, 0.5], ["Se", "4i", 0.1939, 0, 0.3798], ["Se", "4i", 0.3725, 0, 0.8828], ["Se", "8j", 0.1279, 0.1666, 0.1165], ["Se", "8j", 0.2132, 0.3271, 0.3795]], "relaxed_in": "r²SCAN+rVV10", "before_relaxation": {"source": "a calculated one from the Alexandria database", "space_group": "C2/m", "cell": {"a": 6.291, "b": 10.818, "c": 10.417, "beta": 90.08}, "sites": [["Ni", "2a", 0, 0, 0], ["Ni", "4g", 0, 0.3333, 0], ["Ni", "4h", 0, 0.1668, 0.5], ["Rh", "2d", 0, 0.5, 0.5], ["Se", "4i", 0.1566, 0, 0.3805], ["Se", "4i", 0.3292, 0, 0.884], ["Se", "8j", 0.1702, 0.1657, 0.1153], ["Se", "8j", 0.1763, 0.3279, 0.3818]]}}, "values": {"formation_energy_eV_per_atom": -0.362, "energy_above_hull_meV_per_atom": 15, "cohesive_energy_eV_per_atom": 3.85, "band_gap_eV": 0.0, "states_at_fermi_level_per_eV_per_atom": 0.21, "unenhanced_sommerfeld_coefficient_mJ_per_K2_per_mol_of_atoms": 0.5, "density_g_per_cm3": 6.56, "volume_Å3_per_atom": 18.89, "magnetic_order": "none", "dimensions_of_bonding": 2, "is_polar": false, "nearest_neighbours_Å": {"Ni–Se": 2.37, "Rh–Se": 2.47}, "neighbours": {"Ni1, Ni2 and Ni3": "6 Se at 2.37 to 2.39 Å [NiSe₆ octahedron, angles 83 to 97°]", "Rh": "6 Se at 2.47 Å [RhSe₆ octahedron, angles 83 to 97°]", "Se1 and Se4": "2 Ni at 2.37 Å and 1 Rh at 2.47 Å", "Se2 and Se3": "3 Ni at 2.38 to 2.39 Å"}, "shortest_distances_of_other_pairs_Å": {"Ni–Ni": 3.55, "Ni–Rh": 3.56}, "lowest_mixture_of_other_formulas": [{"formula": "NiSe2", "space_group": "Pa-3", "share_of_atoms": 0.667, "formation_energy_eV_per_atom": -0.346, "structure_is_from": "the Materials Project"}, {"formula": "Rh3Se8", "space_group": "R-3", "share_of_atoms": 0.204, "formation_energy_eV_per_atom": -0.474, "structure_is_from": "the Materials Project"}, {"formula": "Ni3Se4", "space_group": "Fd-3m", "share_of_atoms": 0.13, "formation_energy_eV_per_atom": -0.378, "structure_is_from": "the Materials Project"}], "energy_above_that_mixture_meV_per_atom": 15}, "notes_on_the_results": {"notes": ["Through their 6 Se, Ni1 and Ni2 each share edges with 6 Ni. Through its 6 Se, Ni3 shares edges with 3 Ni and 3 Rh. Through its 6 Se, Rh shares edges with 6 Ni.", "The strongest bonds, judged by their lengths, form layers, and the shortest contact between those is Se–Se at 3.39 Å.", "No lower state came from starting with parallel or opposed spins."]}, "run_times": {"relaxation_and_ground_state": ["The learned potential PET-OMat, first guess at the structure, which DFT may not use (18 atoms): 8 s on 4 vCPUs (AMD EPYC).", "r²SCAN+rVV10 single point, 12 runs: from 9 s (18 atoms, 30 k-points, spin-polarised) to 85 s (36 atoms, 72 k-points, spin-polarised, light settings) on 16 vCPUs, summing to 6.9 min.", "r²SCAN+rVV10 relaxation, 3 runs (18 atoms): from 30 s (108 k-points, 9 steps) to 54 s (320 k-points, 5 steps) on 16 vCPUs, summing to 2.2 min.", "r²SCAN+rVV10 single point with band energies (18 atoms, 144 k-points, bands at 224 k-points): 25 s on 16 vCPUs (AMD EPYC).", "Together these used 2.6 vCPU-hours."]}}